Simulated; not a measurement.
{"formula": "NaYTiO4", "space_group": "Pbcm", "property": "electronic permittivity and Born charges", "method": {"name": "HSE06 perturbation theory, with the ions held, on the structure from r²SCAN", "program": "dft", "known_error": "In our tests of HSE06 on 19 crystals without moments, the electronic permittivity was typically 2% from the measured one, and at worst 35% too low."}, "notes": ["The indices and the reflectance, at normal incidence, hold well below the gap and above the vibrations, and the polarisability is by Clausius and Mossotti's relation. A single permittivity is a mean over directions, and the single index and the reflectance follow from the mean electronic permittivity. The principal indices are listed lowest first, and the birefringence is their spread.", "Tensors have x along a and y in the plane of a and b, and a Born tensor is that of the atom at its site's listed position, with a row for each direction of the field. An element's sites are numbered in the structure's order.", "The remaining notes are on the crystal's structure and ground state.", "The gap in r²SCAN is typically 20 to 30% too narrow, by our tests."], "caution": "Some of these results are doubtful; see the notes after them.", "values": {"electronic_permittivity": 3.77, "refractive_index": 1.94, "principal_refractive_indices": [1.895, 1.951, 1.978], "birefringence": 0.082, "reflectance_below_the_gap": 0.102, "electronic_polarisability_Å3_per_formula_unit": 9.98, "electronic_permittivity_tensor": [[3.59, 0, 0], [0, 3.91, 0], [0, 0, 3.81]], "born_charges_e": [{"site": "Na", "mean": 1.21, "tensor": [[1.46, -0.08, 0], [0.02, 1.08, 0], [0, 0, 1.09]]}, {"site": "Y", "mean": 3.49, "tensor": [[3.34, 0.07, 0], [-0.05, 3.74, 0], [0, 0, 3.4]]}, {"site": "Ti", "mean": 4.84, "tensor": [[3.94, -0.28, 0], [0.11, 5.39, 0], [0, 0, 5.2]]}, {"site": "O1", "mean": -2.63, "tensor": [[-1.4, 0, 0], [0, -3.28, -1.29], [0, -1.5, -3.21]]}, {"site": "O2", "mean": -2.58, "tensor": [[-1.44, 0, 0], [0, -3.27, 0.99], [0, 0.96, -3.04]]}, {"site": "O3", "mean": -1.96, "tensor": [[-3.41, 0.18, 0], [0.29, -1.25, 0], [0, 0, -1.23]]}, {"site": "O4", "mean": -2.37, "tensor": [[-2.5, -0.32, 0], [-0.41, -2.41, 0], [0, 0, -2.2]]}]}, "structure": {"cell": {"a": 12.363, "b": 5.375, "c": 5.243}, "sites": [["Na", "4d", 0.0865, 0.0033, 0.25], ["Y", "4d", 0.3937, 0.0248, 0.25], ["Ti", "4d", 0.2366, 0.5089, 0.25], ["O", "4c", 0.2566, 0.25, 0], ["O", "4c", 0.7113, 0.25, 0], ["O", "4d", 0.0969, 0.5482, 0.25], ["O", "4d", 0.4355, 0.4305, 0.25]], "relaxed_in": "r²SCAN", "starting_structure": "a calculated one from the Materials Project"}, "ground_state": {"method": "r²SCAN", "program": "dft", "energy_above_hull_meV_per_atom": 21, "magnetic_order": "none"}, "notes_on_the_results": {"notes": ["The structure's stability wasn't tested in HSE06. In r²SCAN a vibration at Γ is imaginary, at 103i cm⁻¹."]}, "run_times": {"this_property": ["HSE06 single point (28 atoms, 18 k-points): 22 s on 16 vCPUs (AMD EPYC).", "HSE06 DFPT permittivity and Born charges with their ground state (28 atoms, 18 k-points, further k-points of its own for the field's response): 91 s on 32 vCPUs (AMD EPYC).", "Together these used 54 vCPU-minutes."]}}